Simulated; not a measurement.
{"formula": "PdAuF5", "space_group": "P-1", "property": "surface energy and band edges", "of": {"face": "(0 1 0)", "termination": "half a plane of Au, with F at 0.51 Å beneath it as cut"}, "method": {"name": "r²SCAN on a slab, with HSE06 for the band edges that are marked so", "program": "dft", "known_error": "Magnets with a gap are untested, and on ten faces of other crystals ionisation energies were on average 0.8 eV too low in r²SCAN and 0.4 eV off in HSE06, and up to 1.7 and 1.1 too low."}, "notes": ["The slab was started in the crystal's magnetic order, and no other was tried at the face.", "The band edges are the crystal's own, and leave out the face's states in the gap.", "The moments are sizes, for each element's outermost atoms, however deep those lie. Each is within a sphere whose radius is about 0.4 of its atom's shortest bond, so a change in that bond at the face changes the value by that alone.", "The cut leaves half of one plane on each side, and a face that ends in a whole plane can have very different values.", "The cut breaks 8.8 Au–F (1.94 to 1.96 Å) bonds per nm², for the two new faces together.", "The slab's atoms weren't shaken in DFT, so any distortion that orders the orbitals at the face may have been missed. In our tests with a U on six faces whose ions have a choice of orbitals, shaking lowered two surface energies, by 12 and 23%.", "The slab is bare and stoichiometric. A learned potential (PET-OMat) chose its cut and starting positions, from which r²SCAN relaxed it, with its middle held. A reconstruction may have been missed.", "The values leave out spin–orbit coupling.", "The remaining notes are on the crystal's structure and ground state.", "r²SCAN can choose the wrong magnetic order, or give one to a crystal that really has none."], "caution": "Some of these results are doubtful; see the notes after them.", "values": {"surface_energy_J_per_m2": 0.35, "ionisation_energy_eV": 6.86, "electron_affinity_eV": 6.3, "ionisation_energy_hse06_eV": 7.84, "electron_affinity_hse06_eV": 5.95, "gap_at_face_eV": 0.35, "empty_surface_states_below_conduction_bottom_eV": 0.21, "tensile_surface_stress_averaged_over_directions_N_per_m": 0.9, "outer_atoms_move_out_from_slab_middle_A": {"Au": -0.63}, "moment_within_spheres_of_topmost_atoms_μB": {"Pd": {"least": 0.09, "greatest": 1.33}}, "their_moment_within_spheres_in_the_crystal_μB": {"Pd": 1.25}}, "structure": {"cell": {"a": 4.147, "b": 5.016, "c": 5.571, "alpha": 91.38, "beta": 101.3, "gamma": 110.84}, "sites": [["Pd", "1a", 0, 0, 0], ["Au", "1g", 0, 0.5, 0.5], ["F", "1d", 0.5, 0, 0], ["F", "2i", 0.1455, 0.3907, 0.8242], ["F", "2i", 0.2005, 0.249, 0.3603]], "relaxed_in": "r²SCAN", "starting_structure": "a calculated one, made by putting other elements into a structure from the Materials Project or the Crystallography Open Database and relaxing it with the learned potential PET-OMat", "slab": {"atoms": 70, "thickness_A": 23.3, "surface_cell": {"a": 5.57, "b": 8.29, "gamma": 101.3}}}, "ground_state": {"method": "r²SCAN", "program": "dft", "energy_above_hull_meV_per_atom": 27, "magnetic_order": "antiferromagnetic"}, "notes_on_the_results": {"notes": ["Relaxing forms new Au–F bonds of 1.92 Å in place of severed ones.", "It moves F atoms by up to 1.4 Å, so the values are of a face that has rearranged, and may no longer end as it was cut.", "The remaining notes are on the crystal's structure and ground state.", "Without a U, the gap in r²SCAN of a compound with moments on an open d shell can be several times too narrow."]}, "run_times": {"this_property": ["The learned potential PET-OMat, first guess at the structure, which DFT may not use (14 atoms): 8 s on 4 vCPUs (AMD EPYC).", "The learned potential PET-OMat, screening and relaxations of candidate slabs, 4 runs: from 1.8 min (at most 96 atoms, 1 face) to 13 min (at most 96 atoms, 14 faces) on 16 vCPUs (AMD EPYC), summing to 21 min.", "r²SCAN single point, 19 runs (spin-polarised): from 12 s (14 atoms, 160 k-points) to 8.8 min (84 atoms, 60 k-points, cell with vacuum) on 16 vCPUs (AMD EPYC), summing to 45 min.", "r²SCAN relaxation in a fixed cell, 10 runs (spin-polarised, cell with vacuum): from 40 s (42 atoms, 9 k-points, 7 steps) to 7.9 min (84 atoms, 28 k-points, 5 steps) on 16 vCPUs (AMD EPYC), summing to 31 min.", "HSE06 single point with band energies (14 atoms, 36 k-points, bands at 5 k-points, spin-polarised): 29 s on 16 vCPUs (AMD EPYC).", "r²SCAN single point with band energies (14 atoms, 36 k-points, bands at 1 k-point, spin-polarised): 13 s on 4 vCPUs (AMD EPYC).", "r²SCAN single point with band energies, 4 runs (spin-polarised): from 7 s (14 atoms, 96 k-points, bands at 1 k-point) to 12 min (84 atoms, 60 k-points, bands at 22 k-points, cell with vacuum) on 16 vCPUs (AMD EPYC), summing to 18 min.", "HSE06 single point, 4 runs (spin-polarised, cell with vacuum): from 2.6 min (28 atoms, 16 k-points) to 9.6 min (56 atoms, 8 k-points) on 16 vCPUs (AMD EPYC), summing to 18 min.", "Together these used 36 vCPU-hours.", "These runs were for 4 cuts of its faces together."]}}